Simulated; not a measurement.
{"formula": "CsErZnSe3", "space_group": "Cmcm", "property": "lattice thermal conductivity", "of": {"temperature_K": 600}, "method": {"name": "the phonons' Boltzmann equation with three-phonon, four-phonon and isotope scattering, and wave-like tunnelling between branches, on forces from r²SCAN+rVV10", "program": "Our DFT code, phono3py 4.13 and FourPhonon 1.3, with our own scripts for the force constants", "known_error": "In our test of r²SCAN near 300 K on 7 crystals with such strongly damped phonons, it was typically a factor of 1.4 from the measured value, and mostly too low."}, "notes": ["The conductivity is a mean over directions, for the perfect lattice as it is at 0 K, whether or not that survives to this temperature.", "The force constants were fitted to the forces in 118 randomly displaced supercells, with Born charges found by perturbation theory in our DFT code with r²SCAN.", "The strongest bonds set the cubic forces' share, which says little of a loosely held atom.", "The carriers' medians are weighted by the heat that each mode carries, and that of the free path needn't be the product of the other two. These medians follow whichever modes still carry the heat, so more scattering can raise them.", "The carriers' speed along a direction is only its part that way, and the figures that name no direction are of the mean.", "Branches are counted from the lowest at each wavevector.", "The phonons' mesh has 750 wavevectors, and a listed mode's share of the heat is that of all its equivalent wavevectors together. The modes nearest Γ also stand for the longer waves that the mesh misses, so their shares, and those of the lowest frequencies, depend on the mesh. The four-phonon rates are sampled at random, so the lifetime and share of a mode that is scattered mostly that way can be far off.", "Tunnelling between branches is in the conductivity, and is left out of the shares of the heat and of the medians.", "The 4f levels of Er, which scatter phonons and hold heat in a real crystal, are left out.", "An element's sites are numbered in the order in which the structure lists them.", "Wavevectors q are in the reciprocal axes of the conventional cell. After ≡ comes the shortest equivalent one.", "Our tests of these vibrations against measurement had no crystal with a partly filled 4f shell in the core.", "The remaining notes are on the crystal's structure and ground state.", "Er is calculated as trivalent, with its 4f electrons held in the core, so their moment and levels are left out. Its PAW file is pslibrary's, regenerated with an added f projector that was set by agreement with VASP.", "The gap in r²SCAN+rVV10 is usually too narrow, but the 4f levels that are left out, above all Pr's and Tb's, can really lie inside a wide gap, and make the real one narrower still."], "caution": "Some of these results are doubtful; see the notes after them.", "values": {"conductivity_W_per_m_K": 0.79, "conductivity_by_axis_W_per_m_K": {"a": 1.3, "b": 0.36, "c": 0.76}, "isotopically_pure_conductivity_W_per_m_K": 0.8, "conductivity_in_100_nm_grains_W_per_m_K": 0.69, "conductivity_by_axis_within_one_100_nm_grain_W_per_m_K": {"a": 1.1, "b": 0.31, "c": 0.68}, "frequency_below_which_heat_is_carried_in_100_nm_grains_cm-1": {"50%": 44, "90%": 132}, "percent_of_heat_by_the_lowest_three_branches_in_100_nm_grains": 49, "lattice_thermal_diffusivity_mm2_per_s": 0.56, "isochoric_heat_capacity_MJ_per_m3_K": 1.41, "heat_carriers": {"median_free_path_nm": 7.0, "median_speed_km_per_s": 1.5, "median_lifetime_ps": 4.9, "percent_of_heat_capacity_that_carries_half_the_heat": 2.1}, "heat_carriers_along_the_best_direction": {"median_speed_km_per_s": 1.3, "median_lifetime_ps": 4.5, "percent_of_heat_capacity_that_carries_half_the_heat": 1.8}, "heat_carriers_along_the_worst_direction": {"median_speed_km_per_s": 1.1, "median_lifetime_ps": 8.4, "percent_of_heat_capacity_that_carries_half_the_heat": 0.29}, "frequency_below_which_heat_is_carried_cm-1": {"50%": 39, "90%": 103}, "percent_of_heat_by_frequency_cm-1": {"0 to 20": 20, "20 to 40": 32, "40 to 60": 22, "60 to 80": 10, "80 to 100": 5, "100 to 120": 2, "120 to 140": 2, "140 to 160": 2, "over 160": 4}, "percent_of_heat_by_branch": {"1": 14, "2": 18, "3": 23, "4": 9, "5": 5, "6": 2, "7 to 36": 29}, "modes_that_carry_the_most_heat": [{"branch": 3, "at": "q = (1/15, 0, 0)", "equivalent_wavevectors": 2, "frequency_cm-1": 19, "speed_km_per_s": 3.5, "lifetime_ps": 35, "percent_of_heat": 3.8}, {"branch": 3, "at": "q = (1/15, 1/5, 0)", "equivalent_wavevectors": 4, "frequency_cm-1": 22, "speed_km_per_s": 3.3, "lifetime_ps": 12, "percent_of_heat": 1.8}, {"branch": 2, "at": "q = (0, 0, 1/5)", "equivalent_wavevectors": 2, "frequency_cm-1": 13, "speed_km_per_s": 2.0, "lifetime_ps": 39, "percent_of_heat": 1.7}, {"branch": 3, "at": "q = (0, 1/5, 0)", "equivalent_wavevectors": 2, "frequency_cm-1": 11, "speed_km_per_s": 2.6, "lifetime_ps": 38, "percent_of_heat": 1.5}, {"branch": 2, "at": "q = (1/15, 0, 0)", "equivalent_wavevectors": 2, "frequency_cm-1": 11, "speed_km_per_s": 2.1, "lifetime_ps": 37, "percent_of_heat": 1.4}, {"branch": 2, "at": "q = (1/15, 0, 1/5)", "equivalent_wavevectors": 4, "frequency_cm-1": 19, "speed_km_per_s": 2.2, "lifetime_ps": 18, "percent_of_heat": 1.4}, {"branch": 3, "at": "q = (1/15, 1/5, 1/5)", "equivalent_wavevectors": 8, "frequency_cm-1": 30, "speed_km_per_s": 2.8, "lifetime_ps": 6.5, "percent_of_heat": 1.4}, {"branch": 2, "at": "q = (1/15, 1/5, 1/5)", "equivalent_wavevectors": 8, "frequency_cm-1": 21, "speed_km_per_s": 2.1, "lifetime_ps": 11, "percent_of_heat": 1.3}], "heat_capacity_weighted_anharmonic_linewidth_percent_of_frequency": 4.2, "cubic_forces_at_classical_thermal_displacements_percent_of_harmonic": 29, "four_phonon_percent_of_heat_carrying_phonons_scattering": 22, "tunnelling_percent_of_conductivity": 13}, "structure": {"cell": {"a": 4.092, "b": 15.799, "c": 10.8}, "sites": [["Cs", "4c", 0, 0.2587, 0.25], ["Er", "4a", 0, 0, 0], ["Zn", "4c", 0, 0.5407, 0.25], ["Se", "4c", 0, 0.946, 0.25], ["Se", "8f", 0, 0.3817, 0.5564]], "relaxed_in": "r²SCAN+rVV10", "starting_structure": "a measured one from the Crystallography Open Database"}, "ground_state": {"method": "r²SCAN+rVV10", "program": "our DFT code", "energy_above_hull_meV_per_atom": 0, "magnetic_order_without_4f_moments": "none"}, "notes_on_the_results": {"notes": ["The conductivity would be 28% higher without four-phonon scattering, and 1% lower in the relaxation-time approximation.", "Our own correction for the longest sound waves, which phono3py's mesh samples poorly, gives 9% of the conductivity.", "The grains' walls are taken to scatter every phonon. The conductivity in grains includes 0.11 W/(m K) of tunnelling, which was calculated again with the walls' scattering added to the modes' widths. The values by axis within one grain include tunnelling.", "Tunnelling isn't calculated again for the mean values without four-phonon scattering and with one isotope of each element, but is held at 0.10 W/(m K).", "By the fitted force constants, the lowest optical mode at Γ is 38 cm⁻¹, with 40% of its kinetic energy on Cs, 33% on Er and 25% on Se (17% on Se2); and the lowest mode of the waves that double the cell, at the zone-boundary point q = (1, 0, 0) ≡ (0, 1, 0), is 21 cm⁻¹, moving the atoms mostly along c, with 45% of its kinetic energy on Se (26% on Se2 and 19% on Se1), 40% on Er and 13% on Zn. Under 40 cm⁻¹ the fit can be off by tens of cm⁻¹, and can hide a weak instability. A mode can be low because its atoms are heavy, so these shares needn't show which atom is held most loosely.", "At 600 K its phonons are strongly damped. Heat then also shifts their frequencies, which is left out, and can change the value by a third or more.", "A separate calculation of its harmonic spectrum, by frozen waves, found no imaginary mode at its own wavevectors."]}, "run_times": {"this_property": ["Drawing of randomly displaced supercells: 2 s on 4 vCPUs (AMD EPYC).", "Our DFT code, r²SCAN+rVV10 single point, 122 runs: from 12 s (48 atoms, 4 k-points) to 70 s (60 atoms, 18 k-points) on 16 vCPUs (AMD EPYC), summing to 46 min.", "Our DFT code, r²SCAN DFPT permittivity and Born charges with their ground state (12 atoms, 81 k-points, 768-point k-mesh for the field's response in a reduced basis): 7.6 min on 16 vCPUs (Intel Xeon).", "phono3py and FourPhonon, phonon Boltzmann transport with three-phonon scattering and randomly sampled four-phonon processes, after a fit of force constants to given forces (12 atoms, 750 three-phonon q-points): 3.4 min on 16 vCPUs (AMD EPYC).", "Together these used 15 vCPU-hours."]}}